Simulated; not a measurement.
{"formula": "Pd9In2Bi", "space_group": "P4/mmm", "property": "plasma frequency and Fermi velocity", "method": {"name": "r²SCAN", "program": "The DFT code and BoltzTraP2 26.3.1", "known_error": "In our tests on 28 metals, its plasma frequencies missed the measured ones by 13% in the median and were mostly too high, most of all in the magnets Fe and FeSn, at 1.7 and 2.6 times the measured."}, "notes": ["BoltzTraP2 interpolated the bands from 676 irreducible k-points. The sums over the Fermi surface are at 300 K, without spin–orbit coupling. The plasma frequency is Drude's, unscreened. All electrons are taken to have one mean free path λ, which isn't calculated. Correlations that make electrons heavier are left out."], "structure": {"cell": {"a": 4.022, "c": 12.141}, "sites": [["Pd", "1a", 0, 0, 0], ["Pd", "2e", 0, 0.5, 0.5], ["Pd", "2g", 0, 0, 0.334], ["Pd", "4i", 0, 0.5, 0.1718], ["In", "2h", 0.5, 0.5, 0.3384], ["Bi", "1c", 0.5, 0.5, 0]], "relaxed_in": "r²SCAN", "starting_structure": "a calculated one from the Alexandria database"}, "values": {"plasma_frequency_eV": 3.5, "rms_fermi_velocity_1e5_m_per_s": 3.63, "resistivity_times_mean_free_path_1e-16_ohm_m2": 17.7, "lowest_plasma_frequency_eV": 3.2, "highest_plasma_frequency_eV": 3.64, "resistivity_times_mean_free_path_along_best_axis_1e-16_ohm_m2": 17.1, "resistivity_times_mean_free_path_along_worst_axis_1e-16_ohm_m2": 19.0}, "ground_state": {"method": "r²SCAN", "program": "dft", "energy_above_hull_meV_per_atom": 13, "magnetic_order": "none"}, "notes_on_the_results": {"notes": ["The plasma frequency is 3.64 eV in the ab plane and 3.20 along c, with a root mean square of 3.50. On their own k-mesh, these sums have 0.58 states per eV and atom at the Fermi level.", "The resistivity times λ is 17.1 × 10⁻¹⁶ Ω m² in the ab plane and 19.0 along c, with a harmonic mean of 17.7."]}, "run_times": {"this_property": ["r²SCAN single point with band energies (12 atoms, 256 k-points, bands at 50 k-points): 28 s on 4 vCPUs (AMD EPYC).", "r²SCAN single point with band energies, 6 runs (12 atoms, 256 k-points): from 11 s (bands at 115 k-points) to 29 s (bands at 320 k-points) on 16 vCPUs (AMD EPYC), summing to 2.2 min.", "BoltzTraP2, band interpolation and Boltzmann transport, 4 runs (12 atoms, 10 bands): from 4 s (50 irreducible k-points) to 7 s (676 irreducible k-points) on 4 vCPUs (Intel Xeon), summing to 20 s.", "Together these used 39 vCPU-minutes."]}}